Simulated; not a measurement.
{"series": "A free film of monoclinic (P2₁/c) ZrO2 with (001) faces, at its crystal's own lattice, bare", "what_changes": "the thickness", "about": "These values are gathered from the members' own records, and the series may have further members that aren't given here. A pair of members is compared in the methods that have both. The methods disagree on it if two put it in opposite orders, each by more than any stated margin, and it's otherwise too close to tell if one is within that margin. Signs are counted likewise. A percentage is null where the mean size is within the margin. Agreement between methods doesn't show that they're right.", "quantities": [{"quantity": "the mean surface energy of its two faces, in J/m²", "methods_and_checks": ["Single points, in VASP unless another code is named, on r²SCAN+rVV10 structures that the learned potential PET-MAD searched, at 0 K with static nuclei. One-shot HSE06 is HSE06's energy and levels on r²SCAN+rVV10's orbitals, without self-consistency. r²SCAN+rVV10's bare surface energies, as means over Wulff shapes, against 17 measured on oxides, nearly all by calorimetry on powders: 28% off on average (our mark is 25%), and 7 are too large in size; the changes between them are 79% off (mark 50%), and 37 of 49 go the right way. This missed our marks. The measurements disagree too: monoclinic ZrO2 has 3.45 J/m² by its heat of solution (Radha et al., 2009), and 1.93 by that of adsorbing water (Drazin and Castro, 2015). r²SCAN+rVV10's shifts of the outer atoms, against 18 from diffraction on TiO2, Al2O3, MgO and ZnO: 64% off on average (our mark is 40%), and 12 are too large in size; 16 of 18 have the right sign. This missed our marks. A search with twice the effort, from another seed, found a lower form, by over 0.02 J/m², in 0 of 40 bare films that keep their phase. The largest gain was 0.00 J/m², or 0% of their mean surface energy. The records give the forms so found, but a film with no such start may have missed as much."], "members": [{"member": "2 layers", "note": "A film that we count as having left this phase is 0.43 J/m² lower in r²SCAN+rVV10. Any faces with which it leaves its phase are passed over, so its faces needn't be those that it has at other thicknesses.", "r²SCAN+rVV10": 2.022, "r²SCAN": 1.807, "PBEsol": 1.727, "LDA": 1.99, "one-shot HSE06": 1.697, "HSE06": 1.697, "PBEsol in Quantum ESPRESSO": 1.741}, {"member": "3 layers", "note": "A film that we count as having left this phase is 0.29 J/m² lower in r²SCAN+rVV10. Any faces with which it leaves its phase are passed over, so its faces needn't be those that it has at other thicknesses.", "r²SCAN+rVV10": 2.016, "r²SCAN": 1.787, "PBEsol": 1.712, "LDA": 1.983, "one-shot HSE06": 1.677, "HSE06": 1.677}, {"member": "4 layers", "r²SCAN+rVV10": 1.792, "r²SCAN": 1.553, "PBEsol": 1.522, "LDA": 1.814, "one-shot HSE06": 1.449, "HSE06": 1.45}, {"member": "5 layers", "r²SCAN+rVV10": 1.815, "r²SCAN": 1.572, "PBEsol": 1.541, "LDA": 1.832, "one-shot HSE06": 1.47, "HSE06": 1.471}, {"member": "6 layers", "r²SCAN+rVV10": 1.825, "r²SCAN": 1.58, "PBEsol": 1.547, "LDA": 1.839, "one-shot HSE06": 1.476, "HSE06": 1.476}, {"member": "7 layers", "r²SCAN+rVV10": 1.831, "r²SCAN": 1.583, "PBEsol": 1.55, "LDA": 1.842, "one-shot HSE06": 1.479, "HSE06": 1.479}, {"member": "8 layers", "r²SCAN+rVV10": 1.833, "r²SCAN": 1.584, "PBEsol": 1.551, "LDA": 1.846, "one-shot HSE06": 1.479, "HSE06": 1.479}, {"member": "12 layers", "r²SCAN+rVV10": 1.834, "r²SCAN": 1.585, "PBEsol": 1.55, "LDA": 1.841, "one-shot HSE06": 1.476}], "agreement": {"margin": 0.02, "all methods": {"on_each_member's_sign": {"agree": 8, "disagree": 0}, "on_each_pair's_order": {"agree": 16, "disagree": 0, "too_close_to_tell": 12}}, "r²SCAN against r²SCAN+rVV10": {"on_each_member's_sign": {"agree": 8, "disagree": 0}, "on_each_pair's_order": {"agree": 16, "disagree": 0, "too_close_to_tell": 12}, "mean_difference": -0.24, "mean_absolute_difference_as_percent_of_the_mean_size": 12.8, "mean_absolute_difference_in_changes_between_members_as_percent_of_their_mean_size": 13.9}, "PBEsol against r²SCAN+rVV10": {"on_each_member's_sign": {"agree": 8, "disagree": 0}, "on_each_pair's_order": {"agree": 16, "disagree": 0, "too_close_to_tell": 12}, "mean_difference": -0.283, "mean_absolute_difference_as_percent_of_the_mean_size": 15.2, "mean_absolute_difference_in_changes_between_members_as_percent_of_their_mean_size": 13.7}, "LDA against r²SCAN+rVV10": {"on_each_member's_sign": {"agree": 8, "disagree": 0}, "on_each_pair's_order": {"agree": 16, "disagree": 0, "too_close_to_tell": 12}, "mean_difference": 0.00238, "mean_absolute_difference_as_percent_of_the_mean_size": 1.0, "mean_absolute_difference_in_changes_between_members_as_percent_of_their_mean_size": 24.7}, "one-shot HSE06 against r²SCAN+rVV10": {"on_each_member's_sign": {"agree": 8, "disagree": 0}, "on_each_pair's_order": {"agree": 17, "disagree": 0, "too_close_to_tell": 11}, "mean_difference": -0.346, "mean_absolute_difference_as_percent_of_the_mean_size": 18.5, "mean_absolute_difference_in_changes_between_members_as_percent_of_their_mean_size": 12.7}, "HSE06 against r²SCAN+rVV10": {"on_each_member's_sign": {"agree": 7, "disagree": 0}, "on_each_pair's_order": {"agree": 14, "disagree": 0, "too_close_to_tell": 7}, "mean_difference": -0.344, "mean_absolute_difference_as_percent_of_the_mean_size": 18.3, "mean_absolute_difference_in_changes_between_members_as_percent_of_their_mean_size": 10.9}}}, {"quantity": "the film's energy over the compound's usual crystal, in meV per cation", "methods_and_checks": ["Single points, in VASP unless another code is named, on r²SCAN+rVV10 structures that the learned potential PET-MAD searched, at 0 K with static nuclei. One-shot HSE06 is HSE06's energy and levels on r²SCAN+rVV10's orbitals, without self-consistency. r²SCAN+rVV10's bare surface energies, as means over Wulff shapes, against 17 measured on oxides, nearly all by calorimetry on powders: 28% off on average (our mark is 25%), and 7 are too large in size; the changes between them are 79% off (mark 50%), and 37 of 49 go the right way. This missed our marks. The measurements disagree too: monoclinic ZrO2 has 3.45 J/m² by its heat of solution (Radha et al., 2009), and 1.93 by that of adsorbing water (Drazin and Castro, 2015). r²SCAN+rVV10's shifts of the outer atoms, against 18 from diffraction on TiO2, Al2O3, MgO and ZnO: 64% off on average (our mark is 40%), and 12 are too large in size; 16 of 18 have the right sign. This missed our marks. A search with twice the effort, from another seed, found a lower form, by over 0.02 J/m², in 0 of 40 bare films that keep their phase. The largest gain was 0.00 J/m², or 0% of their mean surface energy. The records give the forms so found, but a film with no such start may have missed as much."], "members": [{"member": "2 layers", "note": "A film that we count as having left this phase is 0.43 J/m² lower in r²SCAN+rVV10. Any faces with which it leaves its phase are passed over, so its faces needn't be those that it has at other thicknesses.", "r²SCAN+rVV10": 1693.7, "r²SCAN": 1514.0, "PBEsol": 1446.8, "LDA": 1667.5, "one-shot HSE06": 1422.1, "HSE06": 1421.9}, {"member": "3 layers", "note": "A film that we count as having left this phase is 0.29 J/m² lower in r²SCAN+rVV10. Any faces with which it leaves its phase are passed over, so its faces needn't be those that it has at other thicknesses.", "r²SCAN+rVV10": 1126.3, "r²SCAN": 998.1, "PBEsol": 956.1, "LDA": 1107.8, "one-shot HSE06": 936.5, "HSE06": 936.5}, {"member": "4 layers", "r²SCAN+rVV10": 750.7, "r²SCAN": 650.4, "PBEsol": 637.4, "LDA": 759.8, "one-shot HSE06": 607.2, "HSE06": 607.5}, {"member": "5 layers", "r²SCAN+rVV10": 608.3, "r²SCAN": 526.9, "PBEsol": 516.3, "LDA": 614.0, "one-shot HSE06": 492.6, "HSE06": 492.9}, {"member": "6 layers", "r²SCAN+rVV10": 509.8, "r²SCAN": 441.2, "PBEsol": 432.0, "LDA": 513.7, "one-shot HSE06": 412.2, "HSE06": 412.2}, {"member": "7 layers", "r²SCAN+rVV10": 438.2, "r²SCAN": 379.1, "PBEsol": 371.0, "LDA": 440.9, "one-shot HSE06": 354.1, "HSE06": 354.2}, {"member": "8 layers", "r²SCAN+rVV10": 383.9, "r²SCAN": 331.7, "PBEsol": 324.9, "LDA": 386.7, "one-shot HSE06": 309.9, "HSE06": 309.9}, {"member": "12 layers", "r²SCAN+rVV10": 256.2, "r²SCAN": 221.3, "PBEsol": 216.4, "LDA": 257.1, "one-shot HSE06": 206.2}], "agreement": {"margin": 3.0, "all methods": {"on_each_member's_sign": {"agree": 8, "disagree": 0}, "on_each_pair's_order": {"agree": 28, "disagree": 0}}, "r²SCAN against r²SCAN+rVV10": {"on_each_member's_sign": {"agree": 8, "disagree": 0}, "on_each_pair's_order": {"agree": 28, "disagree": 0}, "mean_difference": -88.0, "mean_absolute_difference_as_percent_of_the_mean_size": 12.2, "mean_absolute_difference_in_changes_between_members_as_percent_of_their_mean_size": 10.3}, "PBEsol against r²SCAN+rVV10": {"on_each_member's_sign": {"agree": 8, "disagree": 0}, "on_each_pair's_order": {"agree": 28, "disagree": 0}, "mean_difference": -108.0, "mean_absolute_difference_as_percent_of_the_mean_size": 15.0, "mean_absolute_difference_in_changes_between_members_as_percent_of_their_mean_size": 14.6}, "LDA against r²SCAN+rVV10": {"on_each_member's_sign": {"agree": 8, "disagree": 0}, "on_each_pair's_order": {"agree": 28, "disagree": 0}, "mean_difference": -2.45, "mean_absolute_difference_as_percent_of_the_mean_size": 1.2, "mean_absolute_difference_in_changes_between_members_as_percent_of_their_mean_size": 2.5}, "one-shot HSE06 against r²SCAN+rVV10": {"on_each_member's_sign": {"agree": 8, "disagree": 0}, "on_each_pair's_order": {"agree": 28, "disagree": 0}, "mean_difference": -128.0, "mean_absolute_difference_as_percent_of_the_mean_size": 17.8, "mean_absolute_difference_in_changes_between_members_as_percent_of_their_mean_size": 15.7}, "HSE06 against r²SCAN+rVV10": {"on_each_member's_sign": {"agree": 7, "disagree": 0}, "on_each_pair's_order": {"agree": 21, "disagree": 0}, "mean_difference": -139.0, "mean_absolute_difference_as_percent_of_the_mean_size": 17.7, "mean_absolute_difference_in_changes_between_members_as_percent_of_their_mean_size": 15.3}}}, {"quantity": "the film's gap, in eV", "methods_and_checks": ["Single points, in VASP unless another code is named, on r²SCAN+rVV10 structures that the learned potential PET-MAD searched, at 0 K with static nuclei. One-shot HSE06 is HSE06's energy and levels on r²SCAN+rVV10's orbitals, without self-consistency. The crystals' ionisation energies in HSE06, one-shot or self-consistent, against 9 from photoemission on oxides and GaN: 7% off on average (our mark is 10%), and 3 are too large in size; the changes between them are 71% off (mark 50%), and 24 of 27 go the right way. This missed our marks. A search with twice the effort, from another seed, found a lower form, by over 0.02 J/m², in 0 of 40 bare films that keep their phase. The largest gain was 0.00 J/m², or 0% of their mean surface energy. The records give the forms so found, but a film with no such start may have missed as much. One-shot gaps are wider than self-consistent ones by 10% in TiO2, 32% in CeO2, and within 5% of them in our other compounds that had both."], "members": [{"member": "2 layers", "note": "A film that we count as having left this phase is 0.43 J/m² lower in r²SCAN+rVV10. Any faces with which it leaves its phase are passed over, so its faces needn't be those that it has at other thicknesses.", "r²SCAN+rVV10": 3.82, "one-shot HSE06": 5.01, "HSE06": 4.88}, {"member": "3 layers", "note": "A film that we count as having left this phase is 0.29 J/m² lower in r²SCAN+rVV10. Any faces with which it leaves its phase are passed over, so its faces needn't be those that it has at other thicknesses.", "r²SCAN+rVV10": 3.93, "one-shot HSE06": 5.12, "HSE06": 5.0}, {"member": "4 layers", "r²SCAN+rVV10": 3.97, "one-shot HSE06": 5.17, "HSE06": 5.05}, {"member": "5 layers", "r²SCAN+rVV10": 3.95, "one-shot HSE06": 5.15, "HSE06": 5.03}, {"member": "6 layers", "r²SCAN+rVV10": 3.96, "one-shot HSE06": 5.15, "HSE06": 5.03}, {"member": "7 layers", "r²SCAN+rVV10": 3.95, "one-shot HSE06": 5.15, "HSE06": 5.03}, {"member": "8 layers", "r²SCAN+rVV10": 3.95, "one-shot HSE06": 5.15, "HSE06": 5.03}, {"member": "12 layers", "r²SCAN+rVV10": 3.9, "one-shot HSE06": 5.1}], "agreement": {"margin": 0.05, "all methods": {"on_each_member's_sign": {"agree": 8, "disagree": 0}, "on_each_pair's_order": {"agree": 8, "disagree": 0, "too_close_to_tell": 20}}, "one-shot HSE06 against r²SCAN+rVV10": {"on_each_member's_sign": {"agree": 8, "disagree": 0}, "on_each_pair's_order": {"agree": 8, "disagree": 0, "too_close_to_tell": 20}, "mean_difference": 1.2, "mean_absolute_difference_as_percent_of_the_mean_size": 30.4, "mean_absolute_difference_in_changes_between_members_as_percent_of_their_mean_size": 10.6}, "HSE06 against r²SCAN+rVV10": {"on_each_member's_sign": {"agree": 7, "disagree": 0}, "on_each_pair's_order": {"agree": 6, "disagree": 0, "too_close_to_tell": 15}, "mean_difference": 1.07, "mean_absolute_difference_as_percent_of_the_mean_size": 27.3, "mean_absolute_difference_in_changes_between_members_as_percent_of_their_mean_size": null}}}, {"quantity": "the crystal's ionisation energy through the film's faces, as their mean, in eV", "methods_and_checks": ["Single points, in VASP unless another code is named, on r²SCAN+rVV10 structures that the learned potential PET-MAD searched, at 0 K with static nuclei. One-shot HSE06 is HSE06's energy and levels on r²SCAN+rVV10's orbitals, without self-consistency. The crystals' ionisation energies in HSE06, one-shot or self-consistent, against 9 from photoemission on oxides and GaN: 7% off on average (our mark is 10%), and 3 are too large in size; the changes between them are 71% off (mark 50%), and 24 of 27 go the right way. This missed our marks. A search with twice the effort, from another seed, found a lower form, by over 0.02 J/m², in 0 of 40 bare films that keep their phase. The largest gain was 0.00 J/m², or 0% of their mean surface energy. The records give the forms so found, but a film with no such start may have missed as much. One-shot gaps are wider than self-consistent ones by 10% in TiO2, 32% in CeO2, and within 5% of them in our other compounds that had both."], "members": [{"member": "2 layers", "note": "A film that we count as having left this phase is 0.43 J/m² lower in r²SCAN+rVV10. Any faces with which it leaves its phase are passed over, so its faces needn't be those that it has at other thicknesses.", "r²SCAN+rVV10": 7.22, "one-shot HSE06": 7.96, "HSE06": 7.95}, {"member": "3 layers", "note": "A film that we count as having left this phase is 0.29 J/m² lower in r²SCAN+rVV10. Any faces with which it leaves its phase are passed over, so its faces needn't be those that it has at other thicknesses.", "r²SCAN+rVV10": 7.56, "one-shot HSE06": 8.29, "HSE06": 8.28}, {"member": "4 layers", "r²SCAN+rVV10": 7.64, "one-shot HSE06": 8.38, "HSE06": 8.36}, {"member": "5 layers", "r²SCAN+rVV10": 7.62, "one-shot HSE06": 8.35, "HSE06": 8.33}, {"member": "6 layers", "r²SCAN+rVV10": 7.62, "one-shot HSE06": 8.35, "HSE06": 8.33}, {"member": "7 layers", "r²SCAN+rVV10": 7.6, "one-shot HSE06": 8.33, "HSE06": 8.31}, {"member": "8 layers", "r²SCAN+rVV10": 7.6, "one-shot HSE06": 8.33, "HSE06": 8.32}, {"member": "12 layers", "r²SCAN+rVV10": 7.57, "one-shot HSE06": 8.3}], "agreement": {"margin": 0.05, "all methods": {"on_each_member's_sign": {"agree": 8, "disagree": 0}, "on_each_pair's_order": {"agree": 9, "disagree": 0, "too_close_to_tell": 19}}, "one-shot HSE06 against r²SCAN+rVV10": {"on_each_member's_sign": {"agree": 8, "disagree": 0}, "on_each_pair's_order": {"agree": 11, "disagree": 0, "too_close_to_tell": 17}, "mean_difference": 0.733, "mean_absolute_difference_as_percent_of_the_mean_size": 9.7, "mean_absolute_difference_in_changes_between_members_as_percent_of_their_mean_size": 3.5}, "HSE06 against r²SCAN+rVV10": {"on_each_member's_sign": {"agree": 7, "disagree": 0}, "on_each_pair's_order": {"agree": 7, "disagree": 0, "too_close_to_tell": 14}, "mean_difference": 0.717, "mean_absolute_difference_as_percent_of_the_mean_size": 9.5, "mean_absolute_difference_in_changes_between_members_as_percent_of_their_mean_size": 6.4}}}, {"quantity": "the mean surface stress, in N/m", "methods_and_checks": ["Single points, in VASP unless another code is named, on r²SCAN+rVV10 structures that the learned potential PET-MAD searched, at 0 K with static nuclei. One-shot HSE06 is HSE06's energy and levels on r²SCAN+rVV10's orbitals, without self-consistency. It hasn't been checked against measurements. A search with twice the effort, from another seed, found a lower form, by over 0.02 J/m², in 0 of 40 bare films that keep their phase. The largest gain was 0.00 J/m², or 0% of their mean surface energy. The records give the forms so found, but a film with no such start may have missed as much."], "members": [{"member": "2 layers", "note": "A film that we count as having left this phase is 0.43 J/m² lower in r²SCAN+rVV10. Any faces with which it leaves its phase are passed over, so its faces needn't be those that it has at other thicknesses.", "r²SCAN+rVV10": 1.75}, {"member": "3 layers", "note": "A film that we count as having left this phase is 0.29 J/m² lower in r²SCAN+rVV10. Any faces with which it leaves its phase are passed over, so its faces needn't be those that it has at other thicknesses.", "r²SCAN+rVV10": 2.02}, {"member": "4 layers", "r²SCAN+rVV10": 3.38}, {"member": "5 layers", "r²SCAN+rVV10": 3.52}, {"member": "6 layers", "r²SCAN+rVV10": 3.6}, {"member": "7 layers", "r²SCAN+rVV10": 3.58}, {"member": "8 layers", "r²SCAN+rVV10": 3.7}, {"member": "12 layers", "r²SCAN+rVV10": 3.57}]}]}